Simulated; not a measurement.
{"formula": "BaAcTcN4", "space_group": "P2_1/m", "property": "electric field gradients and quadrupole couplings", "method": {"name": "r²SCAN", "program": "dft", "known_error": "In our tests on 74 crystals, 83 quadrupole couplings of various elements lay typically 10% from the measured ones, and within 25% four times in five, though small ones can be far off."}, "notes": ["The gradients are for atoms at rest. Vzz is the tensor's principal value of largest size. A coupling is the size of eQVzz/h, for the isotope's tabulated quadrupole moment Q (Stone, IAEA, INDC(NDS)-0833, 2021). A site's number counts its element's sites in the structure's order.", "We haven't compared a gradient at Ac with measurement, so the known error doesn't cover it.", "The values leave out spin–orbit coupling.", "The remaining notes are on the crystal's structure and ground state.", "The gap in r²SCAN is typically 20 to 30% too narrow, by our tests."], "caution": "Some of these results are doubtful; see the notes after them.", "structure": {"cell": {"a": 6.296, "b": 5.904, "c": 7.58, "beta": 106.76}, "sites": [["Ba", "2e", 0.218, 0.25, 0.4307], ["Ac", "2e", 0.2753, 0.25, 0.9476], ["Tc", "2e", 0.7337, 0.25, 0.8099], ["N", "2e", 0.9027, 0.25, 0.0451], ["N", "2e", 0.919, 0.25, 0.667], ["N", "4f", 0.4474, 0.5072, 0.2281]], "relaxed_in": "r²SCAN", "starting_structure": "a calculated one from the Alexandria database"}, "values": {"sites": {"Ba": {"Vzz_1e21_V_per_m2": -6.8, "asymmetry": 0.98, "isotope": "137Ba", "quadrupole_coupling_size_MHz": 38.8, "highest_NQR_line_MHz": 22.3}, "Ac": {"Vzz_1e21_V_per_m2": 23.1, "asymmetry": 0.74}, "Tc": {"Vzz_1e21_V_per_m2": -4.9, "asymmetry": 0.1, "isotope": "99Tc", "quadrupole_coupling_size_MHz": 15.3, "highest_NQR_line_MHz": 2.54}, "N1": {"Vzz_1e21_V_per_m2": 0.81, "asymmetry": 0.87, "Vzz_axis": "along b", "isotope": "14N", "quadrupole_coupling_size_MHz": 0.399, "highest_NQR_line_MHz": 0.386}, "N2": {"Vzz_1e21_V_per_m2": 0.57, "asymmetry": 0.73, "Vzz_axis": "along b", "isotope": "14N", "quadrupole_coupling_size_MHz": 0.282, "highest_NQR_line_MHz": 0.264}, "N3": {"Vzz_1e21_V_per_m2": 0.83, "asymmetry": 0.81, "Vzz_axis": "at 67° to its shortest bond (to Tc)", "isotope": "14N", "quadrupole_coupling_size_MHz": 0.409, "highest_NQR_line_MHz": 0.389}}}, "ground_state": {"method": "r²SCAN", "program": "dft", "energy_above_hull_meV_per_atom": 0, "magnetic_order": "none"}, "notes_on_the_results": {"notes": ["By Löwdin's projections, N1's p orbital along the axis of Vzz holds 1.33 electrons, and the two across it 1.32 each on average; N2's p orbital along the axis of Vzz holds 1.37 electrons, and the two across it 1.34 each on average; N3's p orbital along the axis of Vzz holds 1.33 electrons, and the two across it 1.34 each on average. These counts move charge from anions to cations, so they compare only between sites with like neighbours, and to about 0.03 electron. In our tests an imbalance of under 0.2 electron followed the gradient poorly.", "Where the asymmetry is near 1, Vzz's sign and axis say little."]}, "run_times": {"this_property": ["r²SCAN single point with electric field gradients (14 atoms, 150 k-points): 31 s on 4 vCPUs (Intel Xeon).", "r²SCAN single point (14 atoms, 150 k-points): 51 s on 4 vCPUs (Intel Xeon).", "Together these used 5.5 vCPU-minutes."]}}